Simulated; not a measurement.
{"formula": "Hf3RuIr2", "space_group": "Cmmm", "property": "magnetic ground state among collinear orders", "method": {"name": "r²SCAN", "program": "dft", "known_error": "On metals with no moment on V to Ni or in an f shell in our tests, it told rightly whether a magnet has a net moment or is an antiferromagnet in 4 of 7, gave moments to 7 of 18 that have no magnetic order, and made weak magnets' moments several times too large. Its competing phases and elements may have used any of our builds. Put on one zero, their energies agreed within 0.13 meV per atom in nine of ten, but about one magnetic run in fifty ended in another state."}, "notes": ["The moments are spins alone, and a site's is that within a sphere whose radius is about 0.4 of its atom's shortest bond.", "A label such as Ir1 counts that element's sites, in the structure's order.", "The values with spin–orbit coupling rest on a further run, with no atom moved and the spins started along c. All the others leave it out.", "The polarisation is averaged over about 0.1 eV.", "The magnetic orders were compared without spin–orbit coupling, which is strong on Ru, and can change which is lowest."], "caution": "Some of these results are doubtful; see the notes after them.", "structure": {"cell": {"a": 4.673, "b": 14.034, "c": 6.307}, "sites": [["Hf", "4k", 0, 0, 0.2507], ["Hf", "8n", 0, 0.3324, 0.2501], ["Ru", "4i", 0, 0.1672, 0], ["Ir", "2b", 0.5, 0, 0], ["Ir", "2c", 0.5, 0, 0.5], ["Ir", "4j", 0, 0.1661, 0.5]], "relaxed_in": "r²SCAN", "starting_structure": "a calculated one from the Alexandria database"}, "values": {"magnetic_order": "ferromagnetic", "kind_of_order_is_decided_in_this_method": false, "net_moment_μB_per_formula_unit": 0.5, "magnetisation_T": 0.057, "site_moments_μB": {"Ru": 0.39, "Ir1": 0.32, "Ir2": 0.09}, "spin_polarisation_at_fermi_level_percent": 15, "with_spin_orbit": {"sizes_of_spin_moments_μB": {"Ru": 0.16, "Ir": {"from": 0.01, "to": 0.14}}, "net_spin_moment_μB_per_formula_unit": 0.22}, "without_it_on_the_same_k_points": {"sizes_of_spin_moments_μB": {"Ru": 0.19, "Ir": {"from": 0.02, "to": 0.18}}, "net_spin_moment_μB_per_formula_unit": 0.27}, "list_of_orders": [{"order": "parallel spins", "energy_meV_per_magnetic_atom": 0}, {"order": "spins opposed in all of the Ru–Ru pairs at 6.31 Å (0.2 μB on Ir)", "energy_meV_per_magnetic_atom": 0.3}, {"order": "no moments", "energy_meV_per_magnetic_atom": 3.1}]}, "ground_state": {"method": "r²SCAN", "program": "dft", "energy_above_hull_meV_per_atom": 80}, "notes_on_the_results": {"notes": ["By their coarse meshes of k-points, the list's energies can be several meV off.", "The magnetic order is undecided, since the lowest states are too close to rank with confidence. One of them has opposed spins and no net moment, and the values are for another. DFT often gives a metal weak moments that the real one lacks, so this one's may not be real.", "This is the lowest state found from 14 collinear starts. The list's distances and energies, per magnetic atom, are from rougher runs with fewer k-points, on the structure relaxed from parallel spins. With the two compared states relaxed and with the full k-points, the best other state lies 1.8 meV per magnetic atom higher. The atoms that count as magnetic here are all of the Ru and 1/4 of the Ir.", "Its states at the Fermi level have no value with spin–orbit coupling, since the ground state and the further runs with it and without it don't all have the same net moment, which may or may not be the coupling's doing."]}}